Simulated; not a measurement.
{"formula": "Cu3Ag", "space_group": "P4/nmm", "property": "phonon spectrum", "method": {"name": "harmonic phonons by finite displacements in r²SCAN", "program": "Our DFT code for the forces and phonopy 4.13 for the interpolation, with our own scripts for the force constants and sums", "known_error": "In our tests of r²SCAN, 11 of 136 crystals with a measured structure had an imaginary mode, and in 7 crystals whose lowest mode was at 20i to 73i cm⁻¹, VASP's lay within 9 cm⁻¹ of it."}, "notes": ["The electrons are smeared by 0.15 eV, which weakens any anomaly that comes from the Fermi surface.", "The zone's boundary is listed only where a wave doubles the cell.", "The k-points can move a metal's low modes far: in our tests a denser mesh raised one by half in one metal, and made a large imaginary one real in another.", "Wavevectors q are in the reciprocal axes of the conventional cell."], "caution": "Some of these results are doubtful; see the notes after them.", "structure": {"origin_choice": 2, "cell": {"a": 2.746, "c": 13.712}, "sites": [["Cu", "2c", 0.25, 0.25, 0.0563], ["Cu", "2c", 0.25, 0.25, 0.2809], ["Cu", "2c", 0.25, 0.25, 0.8315], ["Ag", "2c", 0.25, 0.25, 0.5807]], "relaxed_in": "r²SCAN", "starting_structure": "a calculated one from the Open Quantum Materials Database"}, "values": {"has_imaginary_modes": null, "highest_frequency_cm-1": 245, "optical_frequencies_at_gamma_cm-1": [63, 63, 66, 66, 88, 92, 103, 103, 134, 134, 150, 167, 170, 170, 199, 199, 200, 219, 219, 226, 244], "frequencies_at_zone_boundary_cm-1": {"Z": [30, 30, 37, 37, 45, 48, 84, 84, 96, 96, 126, 129, 136, 136, 169, 169, 174, 199, 199, 199, 219, 219, 225, 245], "X": [45, 45, 62, 62, 86, 86, 115, 115, 138, 138, 157, 157, 158, 158, 162, 162, 187, 187, 206, 206, 227, 227, 245, 245], "R": [48, 48, 62, 62, 80, 80, 120, 120, 138, 138, 154, 154, 158, 158, 162, 162, 191, 191, 204, 204, 228, 228, 245, 245], "M": [89, 89, 97, 97, 112, 112, 146, 146, 169, 169, 174, 174, 177, 177, 178, 178, 180, 180, 200, 200, 217, 217, 238, 238], "A": [90, 90, 98, 98, 113, 113, 147, 147, 169, 169, 171, 171, 174, 174, 179, 179, 192, 192, 193, 193, 218, 218, 238, 238]}, "dispersion_cm-1": {"(ζ, 0, 0)": {"ζ = 0": [0, 0, 0, 63, 63, 66, 66, 88, 92, 103, 103, 134, 134, 150, 167, 170, 170, 199, 199, 201, 219, 219, 226, 244], "ζ = 1/8*": [31, 34, 42, 44, 66, 68, 71, 103, 104, 108, 123, 124, 135, 147, 167, 168, 181, 191, 196, 210, 215, 216, 231, 242], "ζ = 1/4": [12, 45, 48, 70, 82, 83, 93, 93, 111, 126, 136, 143, 148, 161, 163, 164, 188, 192, 192, 204, 216, 224, 237, 238], "ζ = 3/8*": [44, 49, 56, 65, 68, 90, 117, 118, 124, 127, 141, 147, 158, 160, 173, 179, 186, 189, 192, 204, 223, 227, 242, 243], "ζ = 1/2": [45, 45, 62, 62, 86, 86, 115, 115, 138, 138, 157, 157, 158, 158, 162, 162, 187, 187, 206, 206, 227, 227, 245, 245]}, "(ζ, ζ, 0)": {"ζ = 0": [0, 0, 0, 63, 63, 66, 66, 88, 92, 103, 103, 134, 134, 150, 167, 170, 170, 199, 199, 201, 219, 219, 226, 244], "ζ = 1/8*": [37, 37, 49, 60, 79, 86, 92, 94, 97, 115, 129, 135, 137, 145, 163, 170, 180, 192, 199, 204, 218, 219, 231, 239], "ζ = 1/4": [66, 71, 83, 90, 97, 98, 115, 123, 123, 131, 147, 148, 152, 155, 169, 177, 177, 201, 204, 214, 218, 224, 226, 227], "ζ = 3/8*": [84, 88, 94, 109, 111, 112, 122, 137, 141, 147, 160, 162, 171, 171, 184, 190, 192, 195, 200, 211, 213, 222, 230, 233], "ζ = 1/2": [89, 89, 97, 97, 112, 112, 146, 146, 169, 169, 174, 174, 177, 177, 178, 178, 180, 180, 200, 200, 217, 217, 238, 238]}, "(0, 0, ζ)": {"ζ = 0": [0, 0, 0, 63, 63, 66, 66, 88, 92, 103, 103, 134, 134, 150, 167, 170, 170, 199, 199, 201, 219, 219, 226, 244], "ζ = 1/8*": [8, 8, 12, 57, 57, 71, 71, 80, 101, 103, 103, 134, 134, 148, 168, 170, 170, 199, 199, 200, 219, 219, 226, 244], "ζ = 1/4*": [17, 17, 24, 50, 50, 69, 77, 77, 101, 101, 110, 135, 135, 142, 169, 169, 171, 199, 199, 200, 219, 219, 225, 244], "ζ = 3/8*": [24, 24, 35, 42, 42, 58, 82, 82, 98, 98, 119, 135, 135, 136, 169, 169, 173, 199, 199, 200, 219, 219, 225, 245], "ζ = 1/2": [30, 30, 37, 37, 45, 48, 84, 84, 96, 96, 126, 129, 136, 136, 169, 169, 174, 199, 199, 199, 219, 219, 225, 245]}}, "density_of_states": {"bin_width_cm-1": 20, "percent_of_modes": [0, 1, 4, 7, 10, 10, 10, 10, 12, 11, 9, 12, 2], "percent_imaginary": "<0.1"}, "mean_frequency_cm-1": null, "zero_point_energy_meV_per_atom": null, "vibrational_entropy_J_per_K_mol_atoms": null, "isochoric_heat_capacity_J_per_K_mol_atoms": null}, "ground_state": {"method": "r²SCAN", "program": "our DFT code", "energy_above_hull_meV_per_atom": 57, "magnetic_order": "none"}, "notes_on_the_results": {"notes": ["The force constants are from frozen waves at 12 distinct wavevectors, on a superlattice that is at least 10 Å across. The softest waves were calculated again with more k-points. One more wave was calculated, where the interpolation was imaginary.", "It isn't settled whether any mode is imaginary. The lowest calculated mode is 6i cm⁻¹ at q = (1/8, 0, 1/2). That mode's stiffness is within the calculation's noise of zero. It has 65% of its kinetic energy on Cu and 35% on Ag.", "The sums over the modes don't count as values, since they need every mode to be real, which is in doubt. With every imaginary mode taken as a real one of the same size, the sums over the zone give a mean frequency of 150 cm⁻¹, a zero-point energy of 27.9 meV per atom, and at 298 K an entropy of 35.9 and a heat capacity of 23.8 J/(K·mol of atoms).", "The dispersion's lines are in the reciprocal axes of the conventional cell, and run from Γ up to the wave that doubles the primitive cell. A point with * is interpolated, which is least sure for the lowest branches, and can make a real mode imaginary. Here the interpolation may well make the lowest modes too soft.", "The remaining notes are on the crystal's structure and ground state.", "Learned potentials relaxed some other structures of this formula and put them higher, and DFT didn't calculate them, so one may still be lower."]}, "run_times": {"this_property": ["Our DFT code, r²SCAN single point, 2 runs (8 atoms): 25 s (1,024 k-points) and 49 s (960 k-points) on 4 vCPUs (AMD EPYC).", "Our DFT code, r²SCAN single point, 55 runs: from 17 s (8 atoms, 3,200 k-points) to 14 min (64 atoms, 120 k-points) on 16 vCPUs, summing to 2.8 h.", "phonopy, phonon spectrum and thermal properties from given force constants (8 atoms): 2 s on 4 vCPUs (AMD EPYC).", "phonopy, phonon density of states from given force constants (8 atoms): 2 s on 4 vCPUs (Intel Xeon).", "phonopy, phonon dispersion from given force constants (8 atoms): 1 s on 4 vCPUs (Intel Xeon).", "Together these used 44 vCPU-hours."]}}